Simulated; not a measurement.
{"formula": "EuPd2Al3", "space_group": "P6/mmm", "property": "Mössbauer parameters", "of": {"nucleus": "151Eu"}, "method": {"name": "r²SCAN", "program": "dft", "known_error": "In our tests its isomer shifts missed 26 measured ones by 1.3 mm/s on average, of a range of 14."}, "notes": ["The parameters are for atoms at rest. Velocities are for the γ ray of 21.54 keV. The coupling is eQVzz, for the ground level's tabulated quadrupole moment Q of +903 mb (Stone, IAEA, INDC(NDS)-0833, 2021). A site's number counts its element's sites in the structure's order.", "The isomer shift is against EuF₃, from the density at the nucleus by a straight line that is fitted to the measured shifts of 26 sites. It spreads the shifts of Eu(II) about half as widely again as they are measured. For Eu(III) it has held only in oxides and a fluoride. Beside Cl and Br, r²SCAN left that ion partly divalent, and its shift 4 mm/s too low. We haven't compared this nucleus's calculated couplings with measured ones.", "Spin–orbit coupling is left out, which can move the gradients at and beside Eu. In our tests it moved some heavy elements' by next to nothing, and Bi's in Bi₂Se₃ by over half.", "The gradients are those of the magnetic state, whose order, uneven filling of the orbitals or slight distortion can give a site a gradient or an asymmetry that the structure's symmetry forbids.", "In a metal, Eu that is really trivalent or of intermediate valence can come out too nearly divalent, with a shift that is several mm/s too low.", "The remaining notes are on the crystal's structure and ground state.", "r²SCAN puts Eu's filled 4f levels too high, which narrows the gap of a compound of divalent Eu or closes it, and its volume can be 5% too small.", "r²SCAN can choose the wrong magnetic order in a metal."], "caution": "The crystal's structure or ground state is in some doubt; see the notes after the results.", "values": {"sites": {"Eu1": {"isomer_shift_mm_per_s": -6.2, "quadrupole_coupling_mm_per_s": 24.73, "Vzz_1e21_V_per_m2": 19.7, "asymmetry": 0, "Vzz_axis": "along c"}, "Eu2": {"isomer_shift_mm_per_s": -7.1, "quadrupole_coupling_mm_per_s": -5.74, "Vzz_1e21_V_per_m2": -4.57, "asymmetry": 0, "Vzz_axis": "along c"}}, "mean_isomer_shift_mm_per_s": -6.8}, "structure": {"cell": {"a": 9.443, "c": 4.262}, "sites": [["Eu", "1a", 0, 0, 0], ["Eu", "2d", "1/3", "2/3", 0.5], ["Pd", "6l", 0.1844, 0.3688, 0], ["Al", "3f", 0.5, 0, 0], ["Al", "6k", 0.3029, 0, 0.5]], "relaxed_in": "r²SCAN", "starting_structure": "a measured one from the Crystallography Open Database"}, "ground_state": {"method": "r²SCAN", "program": "dft", "energy_above_hull_meV_per_atom": 0, "magnetic_order": "ferromagnetic", "kind_of_order_is_decided_in_this_method": false}, "notes_on_the_results": {"notes": ["No hyperfine field is given, since in our tests at Eu and Gd its contact part was 3 to 8 times the whole measured field.", "The remaining notes are on the crystal's structure and ground state.", "The magnetic order is undecided, since the lowest states are too close to rank with confidence."]}, "run_times": {"this_property": ["r²SCAN single point with electric field gradients, 2 runs (18 atoms, spin-polarised): 74 s (735 k-points) and 2.4 min (324 k-points) on 16 vCPUs (AMD EPYC)."]}}